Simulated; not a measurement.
{"formula": "C10H12IN3O", "space_group": "P-1", "property": "refractive index and optical absorption", "method": {"name": "r²SCAN+rVV10 by independent particles, moved to HSE06's gap, without excitons, local fields, phonons or spin–orbit coupling", "program": "dft", "known_error": "In our tests on three crystals of molecules or rare-gas atoms the refractive index was 6 to 9% too high, partly because their relaxed cells are denser than the measured ones."}, "notes": ["Local fields, which are strong in a molecule or a molecular ion, would lower the index most along its bonds, and can halve the birefringence, though they hardly changed a carbonate's. If p, d or f levels of I form a band edge, spin–orbit coupling mixes them, which can brighten a weak or forbidden transition, though not one that parity forbids, and can shrink the spread between polarisations.", "The onsets rest on HSE06's gap, which is too narrow in such crystals, and leave out excitons, which lower a real edge and so take back much of that error, or reverse it. In our two tests, that gap lay 0.3 and 0.4 eV above the measured edge of absorption.", "Coordinates of k are in the reciprocal axes of the conventional cell.", "The remaining notes are on the crystal's structure and ground state.", "In a crystal of molecules, the gap in r²SCAN+rVV10 was typically 35 to 45% narrower than by G₀W₀ in our tests.", "With spin–orbit coupling a gap in r²SCAN+rVV10 is usually too narrow, so it needn't be nearer the real one than the gap without."], "caution": "Some of these results are doubtful; see the notes after them.", "values": {"refractive_index_at_long_wavelengths": 1.86, "electronic_permittivity": 3.46, "refractive_index_at_589_nm": 1.93, "refractive_index_at_589_nm_by_polarisation": {"at 24° from a": 1.63, "at 45° from c": 1.96, "at 35° from b": 2.18}, "birefringence_at_long_wavelengths": 0.449, "birefringence_at_589_nm": 0.542, "abbe_number": 14, "onset_of_direct_absorption_at_1_per_μm_eV": 3.44, "onset_above_band_gap_eV": 0.1, "onset_of_direct_absorption_at_10_per_μm_eV": 3.87, "direct_absorption_at_589_nm_per_μm": 0, "efficiency_of_an_ideal_solar_cell_0.5_μm_thick_by_direct_absorption_percent": 1.6}, "structure": {"cell": {"a": 7.206, "b": 8.804, "c": 9.414, "alpha": 104.17, "beta": 106.82, "gamma": 92.13}, "sites": [["C", "2i", 0.101, 0.331, 0.2933], ["C", "2i", 0.1201, 0.215, 0.1692], ["C", "2i", 0.1337, 0.2995, 0.4346], ["C", "2i", 0.1714, 0.0712, 0.1929], ["C", "2i", 0.1827, 0.1494, 0.4462], ["C", "2i", 0.271, 0.9837, 0.6263], ["C", "2i", 0.3031, 0.9738, 0.7782], ["C", "2i", 0.3616, 0.8384, 0.8157], ["C", "2i", 0.3599, 0.725, 0.5582], ["C", "2i", 0.3906, 0.7106, 0.7042], ["H", "2i", -0.0069, 0.3365, 0.8272], ["H", "2i", 0.0601, 0.4446, 0.278], ["H", "2i", 0.0965, 0.2375, 0.0577], ["H", "2i", 0.1214, 0.3856, 0.5349], ["H", "2i", 0.1902, 0.9763, 0.1015], ["H", "2i", 0.1896, 0.2025, 0.674], ["H", "2i", 0.2074, 0.4158, 0.8948], ["H", "2i", 0.2772, 0.8725, 0.4117], ["H", "2i", 0.2793, 0.0746, 0.8608], ["H", "2i", 0.384, 0.8276, 0.9317], ["H", "2i", 0.379, 0.6357, 0.4631], ["H", "2i", 0.4388, 0.6039, 0.7337], ["O", "2i", 0.1198, 0.3348, 0.8085], ["N", "2i", 0.2019, 0.0376, 0.3284], ["N", "2i", 0.2106, 0.1149, 0.5862], ["N", "2i", 0.301, 0.8589, 0.522], ["I", "2i", 0.3405, 0.6443, 0.142]], "relaxed_in": "r²SCAN+rVV10", "starting_structure": "a measured one from the Crystallography Open Database"}, "ground_state": {"method": "r²SCAN+rVV10", "program": "dft", "energy_above_hull_meV_per_atom": 166, "magnetic_order": "none"}, "notes_on_the_results": {"notes": ["Every transition is moved up by 0.73 eV, which makes the least direct gap 3.36 eV, as in HSE06. The band gap in HSE06 is 3.34 eV, and without phonons nothing is absorbed between the two.", "The transition across r²SCAN+rVV10's least direct gap, at the zone-boundary point k = (0, 0.5, −0.5), is forbidden or nearly so: its Kane energy 2|p|²/m is under 0.01 eV. The first transition at that point whose mean Kane energy is 1 eV or more lies 1.18 eV higher.", "Some polarisation reaches 1 per μm at 3.41 eV, and at 3.64 eV all of them do, a spread of 0.23 eV. The first polarisation lies at 27° from b and the last at 29° from a, 88° apart.", "Up to 10 eV, the mean ε₂, smoothed by 0.1 eV, has 6 peaks, of which the lowest in energy and the most prominent are 2.9 at 4.1 eV, 4.8 at 4.6 eV, 4.7 at 6.5 eV and 3.1 at 7.8 eV.", "Spin–orbit coupling, which is left out, narrows the least direct gap by 0.23 eV, and may move the onsets by as much."]}, "run_times": {"this_property": ["HSE06 single point with band energies (54 atoms, 16 k-points, bands at 4 k-points): 35 s on 32 vCPUs (Intel Xeon).", "r²SCAN+rVV10 single point with independent-particle optics (54 atoms, 36 k-points, 222 bands, k·p interpolation between the k-points): 2.3 min on 16 vCPUs (Intel Xeon).", "r²SCAN+rVV10 single point with independent-particle optics (54 atoms, 36 k-points, 1 k-point for the optics, 76 empty bands): 52 s on 16 vCPUs (Intel Xeon).", "Together these used 69 vCPU-minutes."]}}